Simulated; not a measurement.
{"formula": "La4CoSn2", "space_group": "I4/mmm", "property": "relaxed structure and formation energy", "method": {"name": "r²SCAN", "program": "dft", "known_error": "On alloys and other crystals with few anions or none in our tests, it missed measured formation enthalpies by 0.05 eV per atom and volumes by 1.5% on average. Its competing phases and elements may have used any of our builds. Put on one zero, their energies agreed within 0.13 meV per atom in nine of ten, but about one magnetic run in fifty ended in another state."}, "notes": ["A learned potential took the relaxation's first steps, and DFT finished it. No distortion of lower symmetry was looked for, except any that an order of spins or orbitals brings, so the crystal may be unstable against one.", "The values with spin–orbit coupling rest on a further run, with no atom moved. All the others leave it out.", "The hull is built from a list of measured and predicted phases of these elements, in the same method. Most of those were relaxed by a learned potential and then loosely by DFT, which in a few left the potential's cell as it was.", "In our tests the cohesive energies of 22 transition metals missed by 0.4 eV per atom on average, and a compound carries its elements' errors in proportion.", "The states at the Fermi level are averaged over about 0.1 eV.", "A label such as La1 counts that element's sites, in the structure's order.", "The formation energy is relative to double hcp La, ferromagnetic fcc Co (lower in r²SCAN than its usual form) and grey Sn.", "r²SCAN puts the magnetic metals Cr, Fe and Co too low in energy beside many of their compounds, so one that has been made can seem unstable, most of all where that element is among its competing phases. In our tests, the formation energies of CoSb, Co₂P, Zr₂Co, HfCo₂, FeGe, FeSi and Cr₃Si lay about 0.1 to 0.2 eV per atom above measured ones, but those of Pt's alloys with Cr or Fe (CrPt₃, FePt, FePt₃ and Fe₃Pt) lay about as far below. r²SCAN puts grey tin, the reference for Sn, about 0.1 eV per atom too far below white tin, the metal (against the real difference in Mehl et al., arXiv:2010.07168). So a metal's formation energy can be about 0.1 eV too high for each Sn atom, as our fit to measured intermetallics also finds, with a wide scatter. That changes its energy above the hull only where elemental Sn is a competing phase."], "structure": {"cell": {"a": 5.012, "c": 17.711}, "sites": [["La", "4c", 0, 0.5, 0], ["La", "4e", 0, 0, 0.175], ["Co", "2a", 0, 0, 0], ["Sn", "4e", 0, 0, 0.3603]], "relaxed_in": "r²SCAN", "before_relaxation": {"source": "a calculated one from the Alexandria database", "space_group": "I4/mmm", "cell": {"a": 5.046, "c": 17.591}, "sites": [["La", "4c", 0, 0.5, 0], ["La", "4e", 0, 0, 0.1752], ["Co", "2a", 0, 0, 0], ["Sn", "4e", 0, 0, 0.3607]]}}, "values": {"formation_energy_eV_per_atom": -0.6, "energy_above_hull_meV_per_atom": 54, "cohesive_energy_eV_per_atom": 4.45, "band_gap_eV": 0.0, "states_at_fermi_level_per_eV_per_atom": 0.47, "unenhanced_sommerfeld_coefficient_mJ_per_K2_per_mol_of_atoms": 1.11, "density_g_per_cm3": 6.36, "volume_Å3_per_atom": 31.77, "magnetic_order": "none", "formation_energy_with_spin_orbit_eV_per_atom": -0.602, "band_gap_with_spin_orbit_eV": 0.0, "states_at_fermi_level_with_spin_orbit_per_eV_per_atom": 0.48, "dimensions_of_bonding": 3, "is_polar": false, "nearest_neighbours_Å": {"La–Co": 2.51, "La–Sn": 3.28}, "neighbours": {"La1": "2 Co at 2.51 Å (180° apart), 4 Sn at 3.52 Å and 8 La (4 at 3.54 and 4 at 3.99 Å)", "La2": "1 Co at 3.10 Å, 5 Sn (1 at 3.28 and 4 at 3.60 Å) and 4 La at 3.99 Å", "Co": "6 La (4 at 2.51 and 2 at 3.10 Å) [octahedron, uneven bonds]", "Sn": "9 La (1 at 3.28, 4 at 3.52 and 4 at 3.60 Å)"}, "lowest_mixture_of_other_formulas": [{"formula": "La5CoSn2", "space_group": "Pbam", "share_of_atoms": 0.653, "formation_energy_eV_per_atom": -0.593, "structure_is_by_analogy": true}, {"formula": "La4Sn3", "space_group": "I-43d", "share_of_atoms": 0.286, "formation_energy_eV_per_atom": -0.931, "structure_is_by_analogy": true}, {"formula": "Co", "share_of_atoms": 0.061}], "energy_above_that_mixture_meV_per_atom": 54}, "notes_on_the_results": {"notes": ["Another structure of this formula, one from Alexandria in space group P2_1/m, lies 8 meV per atom above the crystal.", "No lower state came from starting with parallel spins."]}, "run_times": {"relaxation_and_ground_state": ["The learned potential PET-OMat, first guess at the structure, which DFT may not use (7 atoms): 8 s on 4 vCPUs (Intel Xeon).", "r²SCAN single point, 5 runs (7 atoms): from 7 s (147 k-points, light settings) to 16 s (147 k-points, spin-polarised, light settings) on 4 vCPUs (Intel Xeon), summing to 62 s.", "r²SCAN relaxation (7 atoms, 243 k-points, 5 steps): 23 s on 4 vCPUs (Intel Xeon).", "r²SCAN single point with band energies (7 atoms, 243 k-points, bands at 127 k-points): 7 s on 16 vCPUs (Intel Xeon).", "r²SCAN single point with density of states (7 atoms, 147 k-points, 1,176-point k-mesh for the density of states): 23 s on 4 vCPUs (Intel Xeon).", "r²SCAN+SOC single point with density of states (7 atoms, 147 k-points, 1,176-point k-mesh for the density of states): 29 s on 16 vCPUs (Intel Xeon).", "Together these used 17 vCPU-minutes."]}}